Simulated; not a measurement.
{"formula": "Ti2Pt8Si", "space_group": "Immm", "property": "Bader charges", "method": {"name": "r²SCAN, with Bader's analysis of the density", "program": "our DFT code", "known_error": "In our tests on over 100 crystals, our DFT code's and VASP's mean charges of an element differed by 0.01 e in the median, and by about 0.3 e at most, in perchlorates, where our DFT code's match a calculation with all the electrons."}, "notes": ["Sites are numbered by element in the order of the structure's list, and are given only where an element's atoms differ by 0.05 e or more.", "A Bader charge is not an oxidation state: in a salt it's usually smaller, and in an alloy it also counts how the atoms share the space.", "Our own script averages the atoms' charges, and gives any maximum of the density on a bond between two like atoms of a non-metal or metalloid to those atoms.", "Electrons between the atoms, as in an electride, count as an atom's unless the density has a maximum there.", "The values leave out spin–orbit coupling."], "values": {"mean_charges_e": {"Ti": 1.69, "Pt": -0.65, "Si": 1.81}, "charges_of_unlike_sites_e": {"Pt1": -0.48, "Pt2": -0.52, "Pt3": -0.79}, "mean_basin_volumes_Å3": {"Ti": 8.8, "Pt": 17.9, "Si": 6.9}}, "structure": {"cell": {"a": 4.439, "b": 5.624, "c": 13.446}, "sites": [["Ti", "4i", 0, 0, 0.1879], ["Pt", "4g", 0, 0.2453, 0], ["Pt", "4j", 0.5, 0, 0.3128], ["Pt", "8l", 0, 0.2588, 0.3651], ["Si", "2c", 0.5, 0.5, 0]], "relaxed_in": "r²SCAN", "starting_structure": "a calculated one from the Alexandria database"}, "ground_state": {"method": "r²SCAN", "program": "our DFT code", "energy_above_hull_meV_per_atom": 97, "magnetic_order": "none"}, "run_times": {"this_property": ["Our DFT code, r²SCAN single point with Bader charges (11 atoms, 540 k-points): 80 s on 4 vCPUs (Intel Xeon)."]}}